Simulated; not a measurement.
{"formula": "K2Ag2HgCl6", "space_group": "C2/m", "property": "orbital make-up of the electronic states", "method": {"name": "r²SCAN+rVV10, with Löwdin's projections of the states", "program": "our DFT code", "known_error": "In our tests on 61 crystals, our DFT code and VASP agreed within 0.05 eV on a centre and 1 point on a share nine times in ten, but another choice of orbitals often changes a share by 10 to 60% of itself, and typically moves a centre by 0.1 eV, or by 0.3 for an early metal's d and 0.7 for a metal's p."}, "notes": ["Our DFT code projects the states on free atoms' orbitals, made orthogonal by Löwdin's method, and our own script averages over energy, so counts and shares are approximate.", "A shell's centre is the mean energy of the middle 80% of its filled states, over all its element's atoms, and its marks are the means around their 10% and 90% points. Its count includes its share of the bonds, so a formally empty shell has one too.", "Energies are from the valence-band top, and states are counted down to −12 eV, or −17 for K 3p, Hg 5d and Cl 3p. A shell may have gaps between its marks, so its centre is a mean and needn't be a level. Weight in a distant band can pull a mark far out, and the centre too.", "The shares of the highest filled and the lowest empty state are means over any states that are degenerate with them. Those within 0.3 eV can differ, since a flatter band nearby can outweigh that state.", "These states are calculated without spin–orbit coupling, which would split Hg 5d.", "The remaining notes are on the crystal's structure and ground state.", "r²SCAN+rVV10 puts Cu's and Ag's filled d levels too high, so such a compound's gap is typically 1 to 2 eV too narrow, and can close."], "caution": "Some of these results are doubtful; see the notes after them.", "structure": {"cell": {"a": 7.336, "b": 12.867, "c": 6.475, "beta": 109.03}, "sites": [["K", "4g", 0, 0.3385, 0], ["Ag", "4h", 0, 0.1862, 0.5], ["Hg", "2a", 0, 0, 0], ["Cl", "4i", 0.196, 0, 0.7593], ["Cl", "8j", 0.2321, 0.1618, 0.2765]], "relaxed_in": "r²SCAN+rVV10", "starting_structure": "a calculated one from the Alexandria database"}, "values": {"filled_shells": {"K 3p": {"electrons_per_atom": 6.0, "centre_eV": -12.32, "lower_mark_eV": -12.4, "upper_mark_eV": -12.3}, "Ag 4d": {"electrons_per_atom": 9.9, "centre_eV": -1.75, "lower_mark_eV": -3.3, "upper_mark_eV": -0.4}, "Hg 5d": {"electrons_per_atom": 9.9, "centre_eV": -6.05, "lower_mark_eV": -6.6, "upper_mark_eV": -4.4}, "Cl 3p": {"electrons_per_atom": 5.6, "centre_eV": -2.48, "lower_mark_eV": -4.0, "upper_mark_eV": -0.8}}, "shares_within_0.3_eV_of_the_valence_band_top_percent": {"Ag 4d": 48, "Cl 3p": 48, "Hg 5d": 1, "the rest": 3}, "shares_within_0.3_eV_of_the_conduction_band_bottom_percent": {"Cl 3p": 28, "Hg 5d": 2, "Ag 4d": 1, "the rest": 69}, "shares_of_the_highest_filled_state_percent": {"Cl 3p": 50, "Ag 4d": 48, "the rest": 2}, "shares_of_the_lowest_empty_state_percent": {"Cl 3p": 24, "Hg 5d": 2, "Ag 4d": 2, "the rest": 73}}, "ground_state": {"method": "r²SCAN+rVV10", "program": "our DFT code", "energy_above_hull_meV_per_atom": 45, "magnetic_order": "none"}, "notes_on_the_results": {"notes": ["The highest energy at which K 3p holds most of the states is −12.22 eV, and the next band begins 5.45 eV above that.", "The rest of the states lies in shells that aren't named, such as most elements' outer s, or in no orbital, as between the atoms. At the conduction-band bottom it is so large that the named shells are a poor description. Most metals' empty p shells aren't projected on, so their neighbours' counts and shares take in part of that weight."]}, "run_times": {"this_property": ["Our DFT code, r²SCAN+rVV10 single point with density of states (11 atoms, 4×4×4 k-mesh, 9×9×9 k-mesh for the density of states): 34 s on 16 vCPUs (Intel Xeon)."]}}